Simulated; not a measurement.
{"formula": "Rb3K2AuSb2", "space_group": "R-3m", "property": "relaxed structure and formation energy", "method": {"name": "r²SCAN+rVV10", "program": "dft"}, "notes": ["A learned potential took the relaxation's first steps, and DFT finished it. No distortion of lower symmetry was looked for, except any that an order of spins or orbitals brings, so the crystal may be unstable against one.", "The values with spin–orbit coupling rest on a further run, with no atom moved. All the others leave it out.", "The hull is built from a list of measured and predicted phases of these elements, in the same method. Most of those were relaxed by a learned potential and then loosely by DFT, which in a few left the potential's cell as it was.", "In our tests the cohesive energies of 22 transition metals missed by 0.4 eV per atom on average, and a compound carries its elements' errors in proportion.", "A label such as Rb1 counts that element's sites, in the structure's order.", "The formation energy is relative to bcc Rb, bcc K, fcc Au and rhombohedral Sb.", "Our list of phases has no other structure of this formula, so none was compared.", "The gap in r²SCAN+rVV10 is typically 20 to 30% too narrow, by our tests.", "With spin–orbit coupling a gap in r²SCAN+rVV10 is usually too narrow, so it needn't be nearer the real one than the gap without."], "structure": {"cell": {"a": 6.016, "c": 28.842}, "sites": [["Rb", "3a", 0, 0, 0], ["Rb", "6c", 0, 0, 0.1362], ["K", "6c", 0, 0, 0.2841], ["Au", "3b", 0, 0, 0.5], ["Sb", "6c", 0, 0, 0.408]], "relaxed_in": "r²SCAN+rVV10", "before_relaxation": {"source": "a calculated one from the Open Quantum Materials Database", "space_group": "R-3m", "cell": {"a": 6.147, "c": 29.354}, "sites": [["Rb", "3a", 0, 0, 0], ["Rb", "6c", 0, 0, 0.1346], ["K", "6c", 0, 0, 0.2834], ["Au", "3b", 0, 0, 0.5], ["Sb", "6c", 0, 0, 0.4084]]}}, "values": {"formation_energy_eV_per_atom": -0.596, "energy_above_hull_meV_per_atom": 0, "cohesive_energy_eV_per_atom": 2.31, "band_gap_eV": 1.41, "gap_is_direct": false, "least_direct_gap_eV": 1.67, "density_g_per_cm3": 4.27, "volume_Å3_per_atom": 37.67, "magnetic_order": "none", "formation_energy_with_spin_orbit_eV_per_atom": -0.593, "band_gap_with_spin_orbit_eV": 1.24, "least_direct_gap_with_spin_orbit_eV": 1.51, "dimensions_of_bonding": 3, "is_polar": false, "nearest_neighbours_Å": {"Au–Sb": 2.65, "K–Sb": 3.55, "Rb–Au": 3.58, "Rb–K": 3.75}, "neighbours": {"Rb1": "6 K at 3.75 Å, 2 Rb at 3.93 Å and 6 Sb at 4.09 Å", "Rb2": "3 Au at 3.58 Å, 4 Rb (3 at 3.89 and 1 at 3.93 Å), 3 Sb at 3.90 Å and 4 K (1 at 4.27 and 3 at 4.28 Å)", "K": "4 Sb (3 at 3.55 and 1 at 3.57 Å) and 7 Rb (3 at 3.75, 1 at 4.27 and 3 at 4.28 Å)", "Au": "2 Sb at 2.65 Å (180° apart) and 6 Rb at 3.58 Å", "Sb": "1 Au at 2.65 Å, 4 K (3 at 3.55 and 1 at 3.57 Å) and 6 Rb (3 at 3.90 and 3 at 4.09 Å)"}, "lowest_mixture_of_other_formulas": [{"formula": "Rb5AuSb2", "space_group": "R-3m", "share_of_atoms": 0.6, "formation_energy_eV_per_atom": -0.568, "structure_is_from": "Alexandria"}, {"formula": "K5AuSb2", "space_group": "R-3m", "share_of_atoms": 0.4, "formation_energy_eV_per_atom": -0.585, "structure_is_by_analogy": true}], "energy_above_that_mixture_meV_per_atom": -21}, "notes_on_the_results": {"notes": ["The relaxed crystal is itself among the listed phases, one from OQMD.", "No moments survive from a start with parallel spins.", "The band gap is indirect, from the zone-boundary point k = (0, 0, 1.5) to Γ. The least direct gap lies at Γ. Here k is in the reciprocal axes of the conventional cell."], "on_the_method": {"known_error": "On compounds with a large volume per atom in our tests, it missed measured formation enthalpies by 0.06 eV per atom and volumes by 1.7% on average. Its competing phases and elements may have used any of our builds. Put on one zero, their energies agreed within 0.13 meV per atom in nine of ten, but about one magnetic run in fifty ended in another state."}}, "run_times": {"relaxation_and_ground_state": ["The learned potential PET-MAD, first guess at the structure, which DFT may not use (8 atoms): 13 s on 4 vCPUs (AMD EPYC).", "r²SCAN+rVV10 single point, 2 runs (8 atoms): 6 s (25 k-points) and 11 s (32 k-points, spin-polarised) on 4 vCPUs.", "r²SCAN+rVV10 relaxation (8 atoms, 32 k-points, 6 steps): 16 s on 4 vCPUs (Intel Xeon).", "r²SCAN+rVV10 relaxation (8 atoms, 196 k-points, 2 steps): 9 s on 16 vCPUs (AMD EPYC).", "r²SCAN+rVV10 single point with band energies, 2 runs (8 atoms, 32 k-points): 10 s (bands at 39 k-points) and 12 s (bands at 6 k-points) on 4 vCPUs.", "r²SCAN+rVV10+SOC single point with band energies, 2 runs (8 atoms, 25 k-points): 4 s (bands at 8 k-points) and 9 s (with a search for the band edges over many further k-points) on 16 vCPUs (AMD EPYC).", "Together these used 10 vCPU-minutes."]}}